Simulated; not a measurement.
{"formula": "Li4Be3(PO4)3Br", "space_group": "P-43n", "property": "second-order optical susceptibility", "method": {"name": "r²SCAN perturbation theory to third order, for the electrons at low frequency with the ions held", "program": "The DFT code, with our own scripts for the figures over directions", "known_error": "In our tests on 17 crystals with gaps over 1.5 eV in r²SCAN, a main entry was typically 15% from the one measured with infrared light and at worst 3 times it, in NaNO₂, and small entries were far rougher."}, "notes": ["The response has local fields but no excitons, and keeps r²SCAN's own gap, which is about 6.7 eV on its k-mesh, though a mesh can miss the band edges.", "d is half of χ⁽²⁾, in Voigt's notation with x, y and z along a, b and c. Symmetry, and Kleinman's at low frequency, gives the entries that aren't listed, and all change sign in the inverted crystal.", "A powder's d is Kurtz and Perry's root mean square over orientations, which ignores phase matching. The largest d is a size, without its sign.", "Miller's ratio is the powder's d over the cube of the mean linear susceptibility.", "A direction in square brackets is a lattice vector's.", "The remaining notes are on the crystal's structure and ground state.", "The gap in r²SCAN is typically 20 to 30% too narrow, by our tests."], "structure": {"cell": {"a": 8.07}, "sites": [["Li", "8e", 0.1828, 0.1828, 0.1828], ["Be", "6c", 0.25, 0.5, 0], ["P", "6d", 0.25, 0, 0.5], ["O", "24i", 0.0814, 0.3639, 0.6444], ["Br", "2a", 0, 0, 0]], "relaxed_in": "r²SCAN", "starting_structure": "a calculated one from the Materials Project"}, "values": {"powder_d_pm_per_V": 0.44, "largest_d_with_pump_and_harmonic_polarised_alike_pm_per_V": 0.6, "light_polarised_for_that_d": "along [111]", "d_pm_per_V": {"d14": 0.52}, "refractive_index": 1.572, "miller_ratio_pm_per_V": 0.137}, "ground_state": {"method": "r²SCAN", "program": "dft", "energy_above_hull_meV_per_atom": 0, "magnetic_order": "none"}, "run_times": {"this_property": ["r²SCAN DFPT Raman tensors and χ⁽²⁾ with their ground state (46 atoms, 2×2×2 k-mesh, 3×3×3 k-mesh for the density and further k-points of its own for the field's response): 40 s on 16 vCPUs (AMD EPYC)."]}}